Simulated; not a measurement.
{"formula": "CaTe", "space_group": "P6_3/mmc", "property": "spin–orbit splittings at the band edges", "method": {"name": "r²SCAN with spin–orbit coupling", "program": "dft", "known_error": "In our tests on 11 semiconductors with no atom heavier than tellurium, r²SCAN's split-off energies were typically 5% under the measured ones (in Carrier and Wei, arXiv:cond-mat/0403409), while its gaps are usually too narrow, and its spin splittings have had only one test against measurement (Sakano et al., arXiv:1205.3005)."}, "notes": ["The bands, and so the gap, were made self-consistent with spin–orbit coupling, with no atom moved.", "The crystal has an inversion, which with time reversal keeps every level twofold, so no band's spins are split.", "The remaining notes are on the crystal's structure and ground state.", "The gap in r²SCAN+rVV10 is typically 20 to 30% too narrow, by our tests.", "With spin–orbit coupling a gap in r²SCAN+rVV10 is usually too narrow, so it needn't be nearer the real one than the gap without."], "caution": "Some of these results are doubtful; see the notes after them.", "values": {"r²SCAN_gap_without_the_coupling_eV": 2.03, "r²SCAN_gap_with_the_coupling_eV": 1.75, "valence_top_at": "Γ", "conduction_bottom_at": "M", "valence_spin_splitting_meV": 0, "valence_spin_splitting_coefficient_α_eV_Å": 0, "conduction_spin_splitting_meV": 0, "conduction_spin_splitting_coefficient_α_eV_Å": 0}, "measured": ["Measured on CaTe (Fm-3m): optical gap 4.1 eV."], "structure": {"cell": {"a": 4.43, "c": 7.601}, "sites": [["Ca", "2a", 0, 0, 0], ["Te", "2c", "1/3", "2/3", 0.25]], "relaxed_in": "r²SCAN+rVV10", "starting_structure": "a calculated one from the Alexandria database"}, "ground_state": {"method": "r²SCAN+rVV10", "program": "dft", "energy_above_hull_meV_per_atom": 42, "magnetic_order": "none"}, "notes_on_the_results": {"notes": ["Without the coupling, the valence edge at Γ has three levels within 331 meV. With it, the second pair of levels there lies 197 meV lower than the first, and the third 1.01 eV lower. The closest fit to one threefold level has a split-off energy of 870 meV. That doesn't count as a value, since levels so far apart may be unrelated, and fit by chance.", "Without the coupling, the conduction edge isn't a threefold level that lies clear of the other bands, so it gets no split-off energy.", "The remaining notes are on the crystal's structure and ground state.", "The crystal lies 42 meV per atom above another structure of this formula, a measured one (COD 9008608) in space group Fm-3m."]}, "run_times": {"this_property": ["r²SCAN single point, 2 runs (4 atoms): 6 s (75 k-points) and 8 s (405 k-points) on 4 vCPUs (AMD EPYC).", "r²SCAN single point with band energies, 2 runs (4 atoms, 75 k-points): 6 s (bands at 8 k-points) and 9 s (bands at 65 k-points) on 4 vCPUs (AMD EPYC).", "r²SCAN+SOC single point with band energies (4 atoms, 75 k-points, with a search for the band edges over many further k-points): 5 s on 16 vCPUs (AMD EPYC).", "Together these used 3.3 vCPU-minutes."]}}